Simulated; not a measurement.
{"formula": "Ba3WO6", "space_group": "Fm-3m", "property": "vacancy", "of": {"defect": "Ba vacancy", "charge": 0}, "method": {"name": "r²SCAN supercell, relaxed in a fixed cell", "program": "dft", "known_error": "In 25 pure metals the vacancy's energy was 0.3 eV from the measured one on average and up to 1.1 eV off, and five vacancies other than O's in compounds with a gap were 0.2 to 1.1 eV too low; no alloy or metallic compound was checked, and of magnetic compounds only two oxides, whose O vacancies were 0.3 and 0.9 eV too high."}, "notes": ["Those differ slightly, which adds to the error of any difference between the runs, and can by itself fail a check.", "Only the neutral defect was calculated, though in a crystal with a gap a charged one may cost less.", "An element's sites are numbered in the order in which the structure lists them.", "The values leave out spin–orbit coupling.", "The remaining notes are on the crystal's structure and ground state.", "A real form can lie above another if it is made at high pressure or temperature. DFT can also misrank two forms, as r²SCAN puts rutile above anatase, and hcp Co above bcc.", "In a wide-gap oxide of Ti, V, Nb, Ta, Mo or W, the gap in r²SCAN is typically 0 to 15% below the measured edge of absorption, by our tests."], "structure": {"cell": {"a": 8.852}, "sites": [["Ba", "4a", 0, 0, 0], ["Ba", "8c", 0.25, 0.25, 0.25], ["W", "4b", 0.5, 0.5, 0.5], ["O", "24e", 0.2831, 0, 0]], "relaxed_in": "r²SCAN", "starting_structure": "a calculated one from the Materials Project"}, "values": {"formation_energy_with_its_atom_put_in_its_element_eV": null, "element_as": null, "change_of_net_moment_muB": null}, "ground_state": {"method": "r²SCAN", "program": "dft", "energy_above_hull_meV_per_atom": 106, "magnetic_order": "none"}, "notes_on_the_results": {"notes": ["Its energy isn't settled. Of the 33 atoms over 5.2 Å away, it moves 9 by more than the 0.5 Å that is allowed. The largest such move is O's 1.74 Å, so the supercell may be too small for it, or the crystal unstable. The crystal itself has a lower form, into which the defect lets it relax. With the atom put back, the supercell of 60 atoms relaxes to 92 meV per atom under the crystal, or 5.51 eV in all. There O has moved furthest, by 1.58 Å, and to within 0.1 Å the space group is P1. In a supercell of 60 atoms that repeats every 10.8 Å, the calculation gave 6.42 eV for the vacancy on Ba2, against bcc Ba (space group Im-3m). The vacancy is set against the supercell relaxed without it, which lies 5.51 eV under the undistorted crystal. A lone vacancy's energy in this crystal may be very different, so nothing here counts as a value. A learned potential (PET-OMat) finds the crystal itself ready to distort, as DFT does, so DFT started from the undistorted crystal. There was no general search for other minima, and one may be lower. Three further starting structures for DFT had a new bond between two of the vacancy's anions. One of those gave the lowest form. Its lead over the other forms may include the crystal's own gain.", "The remaining notes are on the crystal's structure and ground state.", "The crystal lies 106 meV per atom above another structure of this formula, one built by analogy with a form of Sr₃WO₆, in space group P1."]}, "run_times": {"this_property": ["The learned potential PET-OMat, relaxations of a supercell with a vacancy (59 atoms, 2 defect positions): 93 s on 16 vCPUs (Intel Xeon).", "r²SCAN relaxation in a fixed cell, 9 runs (6 k-points): from 28 s (59 atoms, 10 steps) to 1.7 min (59 atoms, 21 steps) on 16 vCPUs (AMD EPYC), summing to 11 min.", "r²SCAN single point, 13 runs: from 24 s to 77 s (both of those: 59 atoms, 6 k-points, spin-polarised) on 16 vCPUs, summing to 8.4 min.", "r²SCAN single point, 2 runs (10 atoms): 6 s (36 k-points) and 12 s (162 k-points) on 4 vCPUs (AMD EPYC).", "r²SCAN single point (59 atoms, 6 k-points, spin-polarised): 99 s on 16 vCPUs (AMD EPYC).", "Together these used 6.0 vCPU-hours.", "Its runs, timed or not, include those on the perfect crystal, but not any shared ones behind its element's energy."]}}